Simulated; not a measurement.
{"formula": "Ba2LaS3", "space_group": "P-3m1", "property": "relaxed structure and formation energy", "method": {"name": "r²SCAN+rVV10", "program": "dft"}, "notes": ["A learned potential took the relaxation's first steps, and DFT finished it. No distortion of lower symmetry was looked for, except any that an order of spins or orbitals brings, so the crystal may be unstable against one.", "The hull is built from a list of measured and predicted phases of these elements, in the same method. Most of those were relaxed by a learned potential and then loosely by DFT, which in a few left the potential's cell as it was.", "The states at the Fermi level are averaged over about 0.1 eV.", "A label such as S1 counts that element's sites, in the structure's order.", "The formation energy is relative to bcc Ba, double hcp La and orthorhombic S₈."], "structure": {"cell": {"a": 4.338, "c": 10.894}, "sites": [["Ba", "2d", "1/3", "2/3", 0.3277], ["La", "1a", 0, 0, 0], ["S", "1b", 0, 0, 0.5], ["S", "2d", "1/3", "2/3", 0.8532]], "relaxed_in": "r²SCAN+rVV10", "before_relaxation": {"source": "a calculated one from the Open Quantum Materials Database", "space_group": "P-3m1", "cell": {"a": 4.368, "c": 10.946}, "sites": [["Ba", "2d", "1/3", "2/3", 0.3274], ["La", "1a", 0, 0, 0], ["S", "1b", 0, 0, 0.5], ["S", "2d", "1/3", "2/3", 0.8554]]}}, "values": {"formation_energy_eV_per_atom": -2.426, "energy_above_hull_meV_per_atom": 29, "cohesive_energy_eV_per_atom": 5.41, "band_gap_eV": 0.0, "states_at_fermi_level_per_eV_per_atom": 0.29, "unenhanced_sommerfeld_coefficient_mJ_per_K2_per_mol_of_atoms": 0.68, "density_g_per_cm3": 4.77, "volume_Å3_per_atom": 29.6, "magnetic_order": "none", "dimensions_of_bonding": 3, "is_polar": false, "nearest_neighbours_Å": {"La–S": 2.97, "Ba–S": 3.13}, "neighbours": {"Ba": "6 S (3 at 3.13 and 3 at 3.19 Å) [BaS₆ octahedron, angles 86 to 93°]", "La": "6 S at 2.97 Å [LaS₆ octahedron, angles 86 to 94°]", "S1": "6 Ba at 3.13 Å", "S2": "3 La at 2.97 Å and 3 Ba at 3.19 Å"}, "lowest_mixture_of_other_formulas": [{"formula": "BaS", "space_group": "Fm-3m", "share_of_atoms": 0.667, "formation_energy_eV_per_atom": -2.448, "structure_is_from": "the Materials Project"}, {"formula": "LaS", "space_group": "Fm-3m", "share_of_atoms": 0.333, "formation_energy_eV_per_atom": -2.466, "structure_is_from": "the Materials Project"}], "energy_above_that_mixture_meV_per_atom": 29}, "notes_on_the_results": {"notes": ["Through its 6 S, Ba shares edges with 9 Ba and 3 La, and corners with 3 Ba (Ba–S–Ba 180°) and 3 La. Through its 6 S, La shares edges with 6 Ba and 6 La, and corners with 6 Ba.", "Another structure of this formula, one from Alexandria in space group C2/m, lies 3 meV per atom above the crystal, which counts as a tie, and has nearly the same volume.", "No lower state came from starting with parallel or opposed spins."], "on_the_method": {"known_error": "On compounds with a large volume per atom in our tests, it missed measured formation enthalpies by 0.06 eV per atom and volumes by 1.7% on average. Its competing phases and elements may have used any of our builds. Put on one zero, their energies agreed within 0.13 meV per atom in nine of ten, but about one magnetic run in fifty ended in another state."}}, "run_times": {"relaxation_and_ground_state": ["The learned potential PET-MAD, first guess at the structure, which DFT may not use (6 atoms): 8 s on 4 vCPUs (AMD EPYC).", "r²SCAN+rVV10 single point, 7 runs (6 atoms): from 8 s (81 k-points, spin-polarised) to 13 s (243 k-points, spin-polarised, light settings) on 4 vCPUs (AMD EPYC), summing to 69 s.", "r²SCAN+rVV10 single point, 3 runs (12 atoms, 128 k-points, spin-polarised, light settings): 7 to 8 s each on 16 vCPUs (AMD EPYC), summing to 22 s.", "r²SCAN+rVV10 relaxation (6 atoms, 243 k-points, 5 steps): 3 s on 16 vCPUs (AMD EPYC).", "r²SCAN+rVV10 single point with band energies (6 atoms, 243 k-points, bands at 139 k-points): 6 s on 16 vCPUs (AMD EPYC).", "Together these used 13 vCPU-minutes."]}}